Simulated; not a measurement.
{"formula": "BiSbTe3", "space_group": "R3m", "property": "point defect", "of": {"defect": "interstitial Bi"}, "method": {"name": "r²SCAN+rVV10 supercell at one k-point, searched from several starting structures in PBEsol, corrected for its size, and set against HSE06's band edges", "program": "VASP 6.6.1, with our DFT code for the band edges and the permittivity, and pydefect 0.10.1 for the correction", "known_error": "This sort of defect wasn't checked systematically, but donors' levels deeper than 0.1 eV were 0.4 eV from measured ones on average, and anion vacancies' 0.6 eV; formation energies were 0.5 eV off for Schottky and Frenkel pairs, nearly all in halides, and a like calculation of neutral oxygen vacancies was 0.8 eV off."}, "notes": ["Only its likeliest places were calculated, so a lower one may have been missed. Only the nearest neighbours are listed, so longer bonds may be left out.", "The remaining notes are on the crystal's structure and ground state.", "Without spin–orbit coupling, the gap in r²SCAN+rVV10 of a compound of Pb, Bi or Po can be far wider than the real one, as it is in PbTe and Bi₂Te₃.", "With spin–orbit coupling a gap in r²SCAN+rVV10 is usually too narrow, so it needn't be nearer the real one than the gap without."], "caution": "Some of these results are doubtful; see the notes after them.", "values": {"host_band_gap_eV": 0.64, "stable_charges": [3, 2, 1, 0], "further_charges_may_be_stable": true, "transition_levels": [{"charges": "+3/+2", "above_valence_band_eV": 0.63, "below_conduction_band_eV": 0.01, "kind": "shallow donor"}, {"charges": "+2/+1", "above_valence_band_eV": 0.64, "below_conduction_band_eV": 0.0, "kind": "shallow donor"}, {"charges": "+1/0", "above_valence_band_eV": 0.64, "below_conduction_band_eV": 0.0, "kind": "shallow donor"}], "formation_energy_with_fermi_level_at_valence_band_top_eV": {"+3": 0.45, "+2": 1.08, "+1": 1.72, "0": 2.36, "-1": 3.18}, "formation_energy_with_fermi_level_in_mid_gap_eV": 1.41, "growth_for_these_energies": {"favours_the_defect": "most", "chemical_potentials_from_elements_at_0_K_eV": {"Bi": -0.34}, "in_equilibrium_with": ["elemental Sb", "solid Bi₂Te₃ from the Materials Project"]}, "opposite_growth": {"chemical_potentials_from_elements_at_0_K_eV": {"Bi": -0.67}, "in_equilibrium_with": ["elemental Te", "solid BiSb₃Te₆ from the Materials Project"], "adds_to_formation_energy_eV": 0.33}}, "structure": {"cell": {"a": 4.338, "c": 31.251}, "sites": [["Bi", "3a", 0, 0, 0], ["Sb", "3a", 0, 0, 0.2046], ["Te", "3a", 0, 0, 0.3893], ["Te", "3a", 0, 0, 0.6006], ["Te", "3a", 0, 0, 0.8181]], "relaxed_in": "r²SCAN+rVV10", "starting_structure": "a calculated one from the Materials Project"}, "ground_state": {"method": "r²SCAN+rVV10", "program": "our DFT code", "energy_above_hull_meV_per_atom": 2, "magnetic_order": "none"}, "notes_on_the_results": {"notes": ["Charges from +3 to −1 were calculated, in a supercell of 50 atoms whose images lie 11.5 Å apart. There, at one mean-value k-point, away from Γ, VASP relaxed 21 defect structures with PBEsol, and then, with r²SCAN+rVV10, the best at each charge that the defect held. A relaxation stops, often at its first step in the second functional, once it is predicted to gain under 4 meV more in the first or 8 meV in the second, and that gain is counted. One that runs out of steps may have up to 50 meV left. The size correction (after Kumagai and Oba) uses a static permittivity of 23 to 150 by axis, from our DFT code's perturbation theory with r²SCAN. That functional gives this crystal a direct gap of only 0.51 eV, so the permittivity is a rough one, from a coarse k-mesh that avoids the points of high symmetry.", "Aligned by the mean electrostatic potential, HSE06's valence-band top lies 0.14 eV below r²SCAN+rVV10's, and its conduction-band bottom 0.03 eV above r²SCAN+rVV10's, whose gap is 0.47 eV with the supercell's settings. Spin–orbit coupling is left out, and may narrow that gap by up to about 1 eV. Unless it is said below, a deep level stays put while those edges move, so its depth changes by that edge's shift.", "The level (+3/+2) is shallow: no deeper state of its electron was found by a search that began in PBEsol, and a hydrogen-like model with a calculated band mass of 0.19 free-electron masses binds it by under 0.01 eV. The level (+2/+1) is shallow: no deeper state of its electron was found by a search that began in PBEsol, and a hydrogen-like model with a calculated band mass of 0.19 free-electron masses binds it by under 0.01 eV. The level (+1/0) is shallow: no deeper state of its electron was found by a search that began in PBEsol, and a hydrogen-like model with a calculated band mass of 0.19 free-electron masses binds it by under 0.01 eV. No negative state was found to be stable in the gap (though the crossing (+3/−1) lies only 0.04 eV inside the conduction band).", "At a charge of +3, it has 6 Te at 3.04 to 3.07 Å, 1 Sb at 3.53 Å and 1 Bi at 3.59 Å.", "At a charge of −1 it or the atoms near it can rearrange, but the best such structure that was found misses being stable by 0.18 eV where it comes nearest: it has 3 Bi at 3.02 to 3.07 Å and 1 Te at 3.16 Å, and one Te atom has moved 2.9 Å away from it.", "These energies put the crystal 2 meV per atom above its competing phases of other formulas, which is within the functional's error, so it is taken as level with them, which narrows the chemical potentials' range or fixes them. From its element at 0 K, whatever else that would form, it costs 0.34 eV less.", "The search stops at a charge of +3, though the defect has more electrons to lose. So a level may be missing, and the formation energy too high where the Fermi level is low."]}, "run_times": {"this_property": ["Our DFT code, r²SCAN single point, 2 runs (5 atoms): 9 s (64 k-points) and 10 s (338 k-points) on 4 vCPUs.", "Our DFT code, r²SCAN single point with band energies, 4 runs (5 atoms): from 8 s (144 k-points, bands at 14 k-points) to 15 s (144 k-points, bands at 88 k-points) on 4 vCPUs, summing to 39 s.", "Our DFT code, HSE06 single point with band energies (5 atoms, 100 k-points, bands at 9 k-points): 97 s on 16 vCPUs (AMD EPYC).", "Our DFT code, r²SCAN DFPT permittivity and Born charges with their ground state (5 atoms, 50 k-points): 2.5 min on 4 vCPUs (AMD EPYC).", "Our DFT code, r²SCAN DFPT Γ-point phonons with their ground state (5 atoms, 50 k-points): 6.8 min on 4 vCPUs (Intel Xeon 6975P-C).", "pydefect, finite-size charge corrections, 23 runs: 2 to 3 s each on 4 vCPUs, summing to 61 s.", "Its runs, timed or not, include those on the perfect crystal, and any on an element, but not those behind its hull of competing phases."]}}